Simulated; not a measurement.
{"series": "O K edges: perfect cells of amorphous InGaZnO₄ of low density (5.53 g/cm³)", "what_changes": "the cell, or the atom", "about": "These values are gathered from the members' own records, and the series may have further members that aren't given here. A pair of members is compared in the methods that have both. The methods disagree on it if two put it in opposite orders, each by more than any stated margin, and it's otherwise too close to tell if one is within that margin. Signs are counted likewise. A percentage is null where the mean size is within the margin. Agreement between methods doesn't show that they're right.", "quantities": [{"quantity": "the edge of an O drawn at random, in eV", "methods_and_checks": ["Plane-wave PAW DFT in VASP 6.6.1, with the potentials In_d, Ga_d_GW, Zn, O and H, at 450 eV, in a periodic amorphous cell of about 72 metal atoms, made self-consistent at the one k-point (¼, ¼, ¼). Each run begins with a rough one in PBEsol, which in a charged cell gives a BRMIX warning, as it starts from neutral atoms. Every run is a single point at a structure that r²SCAN relaxed in our DFT code, in a cell that a learned potential had quenched. The O K edge is the absorption of X-rays by one O's 1s electron, in the dipole approximation, as the mean of three polarisations. The cell is made self-consistent, without spin, with a whole 1s electron or half of one taken from that O and from the cell, in the meta-GGA r²SCAN or LAK. With that density held, the empty levels are found at four special k-points. A line's energy is its level, plus the cost in total energy of the whole hole in the same functional, plus one constant for each method, which puts crystalline ZnO's highest peak at 537.6 eV, the median of seven published spectra, which span 1.1 eV. Lines are Gaussians, 1 eV wide at half height, and there are no vibrations or excitations of a second electron. Everything is for 528 to 548 eV. The edge is where the cross-section first reaches 0.25 Mb, the mean energy is weighted by it, and a peak is a maximum that stands out by 3% of the highest. An initial-state shift is the depth of r²SCAN's 1s level with no hole, less the mean in the perfect cell. The O were drawn at random. In, Ga and Zn count as bonded to O within 2.65, 2.35 and 2.5 Å, and to H within 2.45, 2.2 and 2.25, and H to O within 1.3. At three sites in r²SCAN with a whole hole, a 3×3×3 mesh in place of the four k-points changed the cross-section by 1% on average, and moved the edge and peaks by at most 0.1 eV, though a faint peak can come or go. No larger cell was tried, and no second code has repeated a spectrum. Six measured peaks of crystalline β-Ga₂O₃, In₂O₃ and Mg(OH)₂ were compared with our nearest ones. On the scale that we had fixed beforehand, from the highest peaks of ZnO and MgO, r²SCAN's with a whole hole were 1.0 eV off on average, or 30% of the peaks' spacing, which misses our bar of 15%. That matched different peaks of MgO, so after seeing the spectra we set the scale here on ZnO alone. On it the miss is 0.5 eV (15%) with a whole hole in either functional, which is no fresh test. Half a hole does as well on the oxides, but gives no separate first peak in the hydroxide. The heights weren't checked, and we found no measured spectrum of a film like these or of a defect."], "members": [{"member": "cell 1, O 108 (In4)", "r²SCAN, whole hole": 531.42, "r²SCAN, half a hole": 531.27, "LAK, whole hole": 531.36}, {"member": "cell 1, O 116 (In2Zn2)", "r²SCAN, whole hole": 531.56, "r²SCAN, half a hole": 531.33, "LAK, whole hole": 531.48}, {"member": "cell 1, O 117 (InZn3)", "r²SCAN, whole hole": 532.0, "r²SCAN, half a hole": 531.94, "LAK, whole hole": 531.96}, {"member": "cell 1, O 126 (InGaZn2)", "r²SCAN, whole hole": 532.48, "r²SCAN, half a hole": 532.45, "LAK, whole hole": 532.38}, {"member": "cell 1, O 162 (In2Zn2)", "r²SCAN, whole hole": 531.75, "r²SCAN, half a hole": 531.6, "LAK, whole hole": 531.71}, {"member": "cell 1, O 72 (In3Ga)", "r²SCAN, whole hole": 531.97, "r²SCAN, half a hole": 531.81, "LAK, whole hole": 531.88}, {"member": "cell 1, O 90 (InGaZn)", "r²SCAN, whole hole": 531.52, "r²SCAN, half a hole": 531.67, "LAK, whole hole": 531.4}, {"member": "cell 1, O 95 (In2Zn2)", "r²SCAN, whole hole": 531.49, "r²SCAN, half a hole": 531.39, "LAK, whole hole": 531.41}, {"member": "cell 2, O 104 (InGaZn)", "r²SCAN, whole hole": 531.42, "r²SCAN, half a hole": 531.24, "LAK, whole hole": 531.31}, {"member": "cell 2, O 114 (InGaZn)", "r²SCAN, whole hole": 532.24, "r²SCAN, half a hole": 532.15, "LAK, whole hole": 532.24}, {"member": "cell 2, O 121 (InGaZn)", "r²SCAN, whole hole": 531.57, "r²SCAN, half a hole": 531.51, "LAK, whole hole": 531.53}, {"member": "cell 2, O 137 (In2Ga)", "r²SCAN, whole hole": 531.76, "r²SCAN, half a hole": 531.66, "LAK, whole hole": 531.75}, {"member": "cell 2, O 151 (Ga2Zn)", "r²SCAN, whole hole": 532.37, "r²SCAN, half a hole": 532.41, "LAK, whole hole": 532.29}, {"member": "cell 2, O 160 (InGa2)", "r²SCAN, whole hole": 532.62, "r²SCAN, half a hole": 532.67, "LAK, whole hole": 532.59}, {"member": "cell 2, O 86 (Ga2Zn2)", "r²SCAN, whole hole": 532.41, "r²SCAN, half a hole": 532.45, "LAK, whole hole": 532.25}, {"member": "cell 2, O 94 (InGaZn2)", "r²SCAN, whole hole": 532.08, "r²SCAN, half a hole": 531.93, "LAK, whole hole": 532.04}, {"member": "cell 3, O 102 (InGaZn2)", "r²SCAN, whole hole": 532.64, "r²SCAN, half a hole": 532.53, "LAK, whole hole": 532.57}, {"member": "cell 3, O 110 (In2GaZn)", "r²SCAN, whole hole": 531.87, "r²SCAN, half a hole": 531.88, "LAK, whole hole": 531.75}, {"member": "cell 3, O 124 (In2Ga)", "r²SCAN, whole hole": 531.82, "r²SCAN, half a hole": 531.67, "LAK, whole hole": 531.77}, {"member": "cell 3, O 145 (InGaZn)", "r²SCAN, whole hole": 532.1, "r²SCAN, half a hole": 532.05, "LAK, whole hole": 531.91}, {"member": "cell 3, O 149 (In2Ga)", "r²SCAN, whole hole": 532.17, "r²SCAN, half a hole": 532.1, "LAK, whole hole": 532.13}, {"member": "cell 3, O 153 (In3)", "r²SCAN, whole hole": 531.35, "r²SCAN, half a hole": 531.26, "LAK, whole hole": 531.31}, {"member": "cell 3, O 159 (InGaZn)", "r²SCAN, whole hole": 532.17, "r²SCAN, half a hole": 532.09, "LAK, whole hole": 532.01}, {"member": "cell 3, O 166 (InGa2Zn)", "r²SCAN, whole hole": 532.75, "r²SCAN, half a hole": 532.79, "LAK, whole hole": 532.63}, {"member": "cell 4, O 100 (In2GaZn)", "r²SCAN, whole hole": 532.34, "r²SCAN, half a hole": 532.19, "LAK, whole hole": 532.23}, {"member": "cell 4, O 111 (InGa2)", "r²SCAN, whole hole": 532.56, "r²SCAN, half a hole": 532.64, "LAK, whole hole": 532.53}, {"member": "cell 4, O 115 (In2Ga)", "r²SCAN, whole hole": 531.71, "r²SCAN, half a hole": 531.72, "LAK, whole hole": 531.64}, {"member": "cell 4, O 121 (InGaZn)", "r²SCAN, whole hole": 531.69, "r²SCAN, half a hole": 531.7, "LAK, whole hole": 531.57}, {"member": "cell 4, O 130 (In2GaZn)", "r²SCAN, whole hole": 532.15, "r²SCAN, half a hole": 532.02, "LAK, whole hole": 532.08}, {"member": "cell 4, O 136 (Ga2Zn)", "r²SCAN, whole hole": 532.56, "r²SCAN, half a hole": 532.62, "LAK, whole hole": 532.47}, {"member": "cell 4, O 79 (In4)", "r²SCAN, whole hole": 531.47, "r²SCAN, half a hole": 531.33, "LAK, whole hole": 531.41}, {"member": "cell 4, O 89 (InGaZn)", "r²SCAN, whole hole": 531.41, "r²SCAN, half a hole": 531.3, "LAK, whole hole": 531.28}, {"member": "cell 5, O 108 (InGa2)", "r²SCAN, whole hole": 531.97, "r²SCAN, half a hole": 532.03, "LAK, whole hole": 531.88}, {"member": "cell 5, O 110 (InGa2Zn)", "r²SCAN, whole hole": 532.58, "r²SCAN, half a hole": 532.61, "LAK, whole hole": 532.53}, {"member": "cell 5, O 123 (InGa2)", "r²SCAN, whole hole": 532.38, "r²SCAN, half a hole": 532.38, "LAK, whole hole": 532.35}, {"member": "cell 5, O 127 (GaZn3)", "r²SCAN, whole hole": 531.59, "r²SCAN, half a hole": 531.7, "LAK, whole hole": 531.43}, {"member": "cell 5, O 135 (GaZn2)", "r²SCAN, whole hole": 532.19, "r²SCAN, half a hole": 532.19, "LAK, whole hole": 532.0}, {"member": "cell 5, O 166 (GaZn3)", "r²SCAN, whole hole": 532.16, "r²SCAN, half a hole": 532.07, "LAK, whole hole": 532.04}, {"member": "cell 5, O 83 (InGa2)", "r²SCAN, whole hole": 532.49, "r²SCAN, half a hole": 532.84, "LAK, whole hole": 532.45}, {"member": "cell 5, O 94 (Ga2)", "r²SCAN, whole hole": 531.4, "r²SCAN, half a hole": 531.83, "LAK, whole hole": 531.25}, {"member": "cell 6, O 125 (GaZn2)", "r²SCAN, whole hole": 532.28, "r²SCAN, half a hole": 532.31, "LAK, whole hole": 532.1}, {"member": "cell 6, O 129 (In2Zn)", "r²SCAN, whole hole": 531.47, "r²SCAN, half a hole": 531.44, "LAK, whole hole": 531.4}, {"member": "cell 6, O 132 (GaZn3)", "r²SCAN, whole hole": 532.22, "r²SCAN, half a hole": 532.22, "LAK, whole hole": 531.96}, {"member": "cell 6, O 137 (Ga2Zn)", "r²SCAN, whole hole": 532.36, "r²SCAN, half a hole": 532.47, "LAK, whole hole": 532.24}, {"member": "cell 6, O 157 (Ga2Zn)", "r²SCAN, whole hole": 532.4, "r²SCAN, half a hole": 532.75, "LAK, whole hole": 532.32}, {"member": "cell 6, O 162 (InGaZn2)", "r²SCAN, whole hole": 532.48, "r²SCAN, half a hole": 532.44, "LAK, whole hole": 532.46}, {"member": "cell 6, O 82 (GaZn2)", "r²SCAN, whole hole": 532.49, "r²SCAN, half a hole": 532.72, "LAK, whole hole": 532.42}, {"member": "cell 6, O 92 (In4)", "r²SCAN, whole hole": 532.08, "r²SCAN, half a hole": 531.97, "LAK, whole hole": 532.05}, {"member": "cell 7, O 112 (In2GaZn)", "r²SCAN, whole hole": 531.79, "r²SCAN, half a hole": 531.68, "LAK, whole hole": 531.72}, {"member": "cell 7, O 122 (In4)", "r²SCAN, whole hole": 531.91, "r²SCAN, half a hole": 531.77, "LAK, whole hole": 531.82}, {"member": "cell 7, O 130 (In3)", "r²SCAN, whole hole": 530.65, "r²SCAN, half a hole": 530.55, "LAK, whole hole": 530.48}, {"member": "cell 7, O 154 (GaZn2)", "r²SCAN, whole hole": 532.14, "r²SCAN, half a hole": 532.32, "LAK, whole hole": 531.91}, {"member": "cell 7, O 163 (GaZn3)", "r²SCAN, whole hole": 532.71, "r²SCAN, half a hole": 532.86, "LAK, whole hole": 532.51}, {"member": "cell 7, O 72 (In2Zn2)", "r²SCAN, whole hole": 531.73, "r²SCAN, half a hole": 531.6, "LAK, whole hole": 531.66}, {"member": "cell 7, O 77 (Ga3)", "r²SCAN, whole hole": 532.86, "r²SCAN, half a hole": 533.04, "LAK, whole hole": 532.79}, {"member": "cell 7, O 95 (InGaZn)", "r²SCAN, whole hole": 531.72, "r²SCAN, half a hole": 531.64, "LAK, whole hole": 531.67}, {"member": "cell 8, O 108 (In3Ga)", "r²SCAN, whole hole": 531.97, "r²SCAN, half a hole": 531.79, "LAK, whole hole": 531.91}, {"member": "cell 8, O 110 (Ga2Zn)", "r²SCAN, whole hole": 532.47, "r²SCAN, half a hole": 532.58, "LAK, whole hole": 532.41}, {"member": "cell 8, O 116 (InGaZn)", "r²SCAN, whole hole": 532.48, "r²SCAN, half a hole": 532.66, "LAK, whole hole": 532.42}, {"member": "cell 8, O 117 (InZn3)", "r²SCAN, whole hole": 531.45, "r²SCAN, half a hole": 531.35, "LAK, whole hole": 531.36}, {"member": "cell 8, O 154 (GaZn2)", "r²SCAN, whole hole": 532.24, "r²SCAN, half a hole": 532.23, "LAK, whole hole": 532.09}, {"member": "cell 8, O 161 (In2GaZn)", "r²SCAN, whole hole": 532.34, "r²SCAN, half a hole": 532.24, "LAK, whole hole": 532.23}, {"member": "cell 8, O 167 (In2Zn2)", "r²SCAN, whole hole": 531.96, "r²SCAN, half a hole": 531.84, "LAK, whole hole": 531.89}, {"member": "cell 8, O 88 (InGa2)", "r²SCAN, whole hole": 532.52, "r²SCAN, half a hole": 532.48, "LAK, whole hole": 532.39}], "agreement": {"margin": 0.1, "all methods": {"on_each_member's_sign": {"agree": 64, "disagree": 0}, "on_each_pair's_order": {"agree": 1577, "disagree": 41, "too_close_to_tell": 398}}, "r²SCAN, half a hole against r²SCAN, whole hole": {"on_each_member's_sign": {"agree": 64, "disagree": 0}, "on_each_pair's_order": {"agree": 1642, "disagree": 22, "too_close_to_tell": 352}, "mean_difference": -0.0145, "mean_absolute_difference_as_percent_of_the_mean_size": 0.0, "mean_absolute_difference_in_changes_between_members_as_percent_of_their_mean_size": 28.9}, "LAK, whole hole against r²SCAN, whole hole": {"on_each_member's_sign": {"agree": 64, "disagree": 0}, "on_each_pair's_order": {"agree": 1676, "disagree": 0, "too_close_to_tell": 340}, "mean_difference": -0.092, "mean_absolute_difference_as_percent_of_the_mean_size": 0.0, "mean_absolute_difference_in_changes_between_members_as_percent_of_their_mean_size": 12.0}}}, {"quantity": "the mean energy of an O drawn at random, in eV", "methods_and_checks": ["Plane-wave PAW DFT in VASP 6.6.1, with the potentials In_d, Ga_d_GW, Zn, O and H, at 450 eV, in a periodic amorphous cell of about 72 metal atoms, made self-consistent at the one k-point (¼, ¼, ¼). Each run begins with a rough one in PBEsol, which in a charged cell gives a BRMIX warning, as it starts from neutral atoms. Every run is a single point at a structure that r²SCAN relaxed in our DFT code, in a cell that a learned potential had quenched. The O K edge is the absorption of X-rays by one O's 1s electron, in the dipole approximation, as the mean of three polarisations. The cell is made self-consistent, without spin, with a whole 1s electron or half of one taken from that O and from the cell, in the meta-GGA r²SCAN or LAK. With that density held, the empty levels are found at four special k-points. A line's energy is its level, plus the cost in total energy of the whole hole in the same functional, plus one constant for each method, which puts crystalline ZnO's highest peak at 537.6 eV, the median of seven published spectra, which span 1.1 eV. Lines are Gaussians, 1 eV wide at half height, and there are no vibrations or excitations of a second electron. Everything is for 528 to 548 eV. The edge is where the cross-section first reaches 0.25 Mb, the mean energy is weighted by it, and a peak is a maximum that stands out by 3% of the highest. An initial-state shift is the depth of r²SCAN's 1s level with no hole, less the mean in the perfect cell. The O were drawn at random. In, Ga and Zn count as bonded to O within 2.65, 2.35 and 2.5 Å, and to H within 2.45, 2.2 and 2.25, and H to O within 1.3. At three sites in r²SCAN with a whole hole, a 3×3×3 mesh in place of the four k-points changed the cross-section by 1% on average, and moved the edge and peaks by at most 0.1 eV, though a faint peak can come or go. No larger cell was tried, and no second code has repeated a spectrum. Six measured peaks of crystalline β-Ga₂O₃, In₂O₃ and Mg(OH)₂ were compared with our nearest ones. On the scale that we had fixed beforehand, from the highest peaks of ZnO and MgO, r²SCAN's with a whole hole were 1.0 eV off on average, or 30% of the peaks' spacing, which misses our bar of 15%. That matched different peaks of MgO, so after seeing the spectra we set the scale here on ZnO alone. On it the miss is 0.5 eV (15%) with a whole hole in either functional, which is no fresh test. Half a hole does as well on the oxides, but gives no separate first peak in the hydroxide. The heights weren't checked, and we found no measured spectrum of a film like these or of a defect."], "members": [{"member": "cell 1, O 108 (In4)", "r²SCAN, whole hole": 538.44, "r²SCAN, half a hole": 538.47, "LAK, whole hole": 538.41}, {"member": "cell 1, O 116 (In2Zn2)", "r²SCAN, whole hole": 538.13, "r²SCAN, half a hole": 538.3, "LAK, whole hole": 538.07}, {"member": "cell 1, O 117 (InZn3)", "r²SCAN, whole hole": 538.42, "r²SCAN, half a hole": 538.65, "LAK, whole hole": 538.37}, {"member": "cell 1, O 126 (InGaZn2)", "r²SCAN, whole hole": 538.7, "r²SCAN, half a hole": 538.98, "LAK, whole hole": 538.65}, {"member": "cell 1, O 162 (In2Zn2)", "r²SCAN, whole hole": 538.42, "r²SCAN, half a hole": 538.66, "LAK, whole hole": 538.39}, {"member": "cell 1, O 72 (In3Ga)", "r²SCAN, whole hole": 538.55, "r²SCAN, half a hole": 538.83, "LAK, whole hole": 538.52}, {"member": "cell 1, O 90 (InGaZn)", "r²SCAN, whole hole": 538.23, "r²SCAN, half a hole": 538.51, "LAK, whole hole": 538.18}, {"member": "cell 1, O 95 (In2Zn2)", "r²SCAN, whole hole": 538.35, "r²SCAN, half a hole": 538.62, "LAK, whole hole": 538.32}, {"member": "cell 2, O 104 (InGaZn)", "r²SCAN, whole hole": 538.86, "r²SCAN, half a hole": 539.06, "LAK, whole hole": 538.79}, {"member": "cell 2, O 114 (InGaZn)", "r²SCAN, whole hole": 538.58, "r²SCAN, half a hole": 538.93, "LAK, whole hole": 538.52}, {"member": "cell 2, O 121 (InGaZn)", "r²SCAN, whole hole": 538.59, "r²SCAN, half a hole": 538.86, "LAK, whole hole": 538.54}, {"member": "cell 2, O 137 (In2Ga)", "r²SCAN, whole hole": 538.56, "r²SCAN, half a hole": 538.79, "LAK, whole hole": 538.54}, {"member": "cell 2, O 151 (Ga2Zn)", "r²SCAN, whole hole": 538.51, "r²SCAN, half a hole": 538.93, "LAK, whole hole": 538.45}, {"member": "cell 2, O 160 (InGa2)", "r²SCAN, whole hole": 538.51, "r²SCAN, half a hole": 538.89, "LAK, whole hole": 538.51}, {"member": "cell 2, O 86 (Ga2Zn2)", "r²SCAN, whole hole": 538.72, "r²SCAN, half a hole": 539.07, "LAK, whole hole": 538.67}, {"member": "cell 2, O 94 (InGaZn2)", "r²SCAN, whole hole": 538.67, "r²SCAN, half a hole": 539.03, "LAK, whole hole": 538.64}, {"member": "cell 3, O 102 (InGaZn2)", "r²SCAN, whole hole": 538.65, "r²SCAN, half a hole": 539.02, "LAK, whole hole": 538.61}, {"member": "cell 3, O 110 (In2GaZn)", "r²SCAN, whole hole": 538.34, "r²SCAN, half a hole": 538.61, "LAK, whole hole": 538.28}, {"member": "cell 3, O 124 (In2Ga)", "r²SCAN, whole hole": 538.66, "r²SCAN, half a hole": 538.96, "LAK, whole hole": 538.64}, {"member": "cell 3, O 145 (InGaZn)", "r²SCAN, whole hole": 538.68, "r²SCAN, half a hole": 539.07, "LAK, whole hole": 538.6}, {"member": "cell 3, O 149 (In2Ga)", "r²SCAN, whole hole": 538.19, "r²SCAN, half a hole": 538.53, "LAK, whole hole": 538.14}, {"member": "cell 3, O 153 (In3)", "r²SCAN, whole hole": 538.22, "r²SCAN, half a hole": 538.32, "LAK, whole hole": 538.22}, {"member": "cell 3, O 159 (InGaZn)", "r²SCAN, whole hole": 538.62, "r²SCAN, half a hole": 538.95, "LAK, whole hole": 538.53}, {"member": "cell 3, O 166 (InGa2Zn)", "r²SCAN, whole hole": 538.81, "r²SCAN, half a hole": 539.19, "LAK, whole hole": 538.78}, {"member": "cell 4, O 100 (In2GaZn)", "r²SCAN, whole hole": 538.28, "r²SCAN, half a hole": 538.59, "LAK, whole hole": 538.25}, {"member": "cell 4, O 111 (InGa2)", "r²SCAN, whole hole": 538.58, "r²SCAN, half a hole": 539.01, "LAK, whole hole": 538.54}, {"member": "cell 4, O 115 (In2Ga)", "r²SCAN, whole hole": 538.53, "r²SCAN, half a hole": 538.83, "LAK, whole hole": 538.48}, {"member": "cell 4, O 121 (InGaZn)", "r²SCAN, whole hole": 538.53, "r²SCAN, half a hole": 538.79, "LAK, whole hole": 538.46}, {"member": "cell 4, O 130 (In2GaZn)", "r²SCAN, whole hole": 538.6, "r²SCAN, half a hole": 538.92, "LAK, whole hole": 538.58}, {"member": "cell 4, O 136 (Ga2Zn)", "r²SCAN, whole hole": 538.84, "r²SCAN, half a hole": 539.28, "LAK, whole hole": 538.78}, {"member": "cell 4, O 79 (In4)", "r²SCAN, whole hole": 538.49, "r²SCAN, half a hole": 538.57, "LAK, whole hole": 538.48}, {"member": "cell 4, O 89 (InGaZn)", "r²SCAN, whole hole": 538.53, "r²SCAN, half a hole": 538.81, "LAK, whole hole": 538.45}, {"member": "cell 5, O 108 (InGa2)", "r²SCAN, whole hole": 538.93, "r²SCAN, half a hole": 539.29, "LAK, whole hole": 538.88}, {"member": "cell 5, O 110 (InGa2Zn)", "r²SCAN, whole hole": 538.93, "r²SCAN, half a hole": 539.27, "LAK, whole hole": 538.92}, {"member": "cell 5, O 123 (InGa2)", "r²SCAN, whole hole": 538.76, "r²SCAN, half a hole": 539.21, "LAK, whole hole": 538.75}, {"member": "cell 5, O 127 (GaZn3)", "r²SCAN, whole hole": 538.32, "r²SCAN, half a hole": 538.65, "LAK, whole hole": 538.25}, {"member": "cell 5, O 135 (GaZn2)", "r²SCAN, whole hole": 538.71, "r²SCAN, half a hole": 539.06, "LAK, whole hole": 538.64}, {"member": "cell 5, O 166 (GaZn3)", "r²SCAN, whole hole": 538.45, "r²SCAN, half a hole": 538.73, "LAK, whole hole": 538.4}, {"member": "cell 5, O 83 (InGa2)", "r²SCAN, whole hole": 538.42, "r²SCAN, half a hole": 538.85, "LAK, whole hole": 538.36}, {"member": "cell 5, O 94 (Ga2)", "r²SCAN, whole hole": 538.41, "r²SCAN, half a hole": 538.81, "LAK, whole hole": 538.26}, {"member": "cell 6, O 125 (GaZn2)", "r²SCAN, whole hole": 538.56, "r²SCAN, half a hole": 539.02, "LAK, whole hole": 538.45}, {"member": "cell 6, O 129 (In2Zn)", "r²SCAN, whole hole": 538.48, "r²SCAN, half a hole": 538.66, "LAK, whole hole": 538.4}, {"member": "cell 6, O 132 (GaZn3)", "r²SCAN, whole hole": 538.85, "r²SCAN, half a hole": 539.21, "LAK, whole hole": 538.76}, {"member": "cell 6, O 137 (Ga2Zn)", "r²SCAN, whole hole": 538.77, "r²SCAN, half a hole": 539.21, "LAK, whole hole": 538.7}, {"member": "cell 6, O 157 (Ga2Zn)", "r²SCAN, whole hole": 538.72, "r²SCAN, half a hole": 539.14, "LAK, whole hole": 538.64}, {"member": "cell 6, O 162 (InGaZn2)", "r²SCAN, whole hole": 538.63, "r²SCAN, half a hole": 538.96, "LAK, whole hole": 538.61}, {"member": "cell 6, O 82 (GaZn2)", "r²SCAN, whole hole": 538.78, "r²SCAN, half a hole": 539.19, "LAK, whole hole": 538.71}, {"member": "cell 6, O 92 (In4)", "r²SCAN, whole hole": 538.28, "r²SCAN, half a hole": 538.49, "LAK, whole hole": 538.28}, {"member": "cell 7, O 112 (In2GaZn)", "r²SCAN, whole hole": 538.16, "r²SCAN, half a hole": 538.35, "LAK, whole hole": 538.1}, {"member": "cell 7, O 122 (In4)", "r²SCAN, whole hole": 538.28, "r²SCAN, half a hole": 538.49, "LAK, whole hole": 538.29}, {"member": "cell 7, O 130 (In3)", "r²SCAN, whole hole": 538.36, "r²SCAN, half a hole": 538.34, "LAK, whole hole": 538.31}, {"member": "cell 7, O 154 (GaZn2)", "r²SCAN, whole hole": 538.83, "r²SCAN, half a hole": 539.17, "LAK, whole hole": 538.73}, {"member": "cell 7, O 163 (GaZn3)", "r²SCAN, whole hole": 538.74, "r²SCAN, half a hole": 539.12, "LAK, whole hole": 538.65}, {"member": "cell 7, O 72 (In2Zn2)", "r²SCAN, whole hole": 538.07, "r²SCAN, half a hole": 538.25, "LAK, whole hole": 538.01}, {"member": "cell 7, O 77 (Ga3)", "r²SCAN, whole hole": 538.85, "r²SCAN, half a hole": 539.31, "LAK, whole hole": 538.82}, {"member": "cell 7, O 95 (InGaZn)", "r²SCAN, whole hole": 538.53, "r²SCAN, half a hole": 538.76, "LAK, whole hole": 538.45}, {"member": "cell 8, O 108 (In3Ga)", "r²SCAN, whole hole": 538.41, "r²SCAN, half a hole": 538.57, "LAK, whole hole": 538.38}, {"member": "cell 8, O 110 (Ga2Zn)", "r²SCAN, whole hole": 538.74, "r²SCAN, half a hole": 539.16, "LAK, whole hole": 538.69}, {"member": "cell 8, O 116 (InGaZn)", "r²SCAN, whole hole": 538.43, "r²SCAN, half a hole": 538.75, "LAK, whole hole": 538.36}, {"member": "cell 8, O 117 (InZn3)", "r²SCAN, whole hole": 538.53, "r²SCAN, half a hole": 538.8, "LAK, whole hole": 538.45}, {"member": "cell 8, O 154 (GaZn2)", "r²SCAN, whole hole": 538.46, "r²SCAN, half a hole": 538.84, "LAK, whole hole": 538.37}, {"member": "cell 8, O 161 (In2GaZn)", "r²SCAN, whole hole": 538.74, "r²SCAN, half a hole": 539.09, "LAK, whole hole": 538.72}, {"member": "cell 8, O 167 (In2Zn2)", "r²SCAN, whole hole": 538.5, "r²SCAN, half a hole": 538.76, "LAK, whole hole": 538.47}, {"member": "cell 8, O 88 (InGa2)", "r²SCAN, whole hole": 539.01, "r²SCAN, half a hole": 539.51, "LAK, whole hole": 538.98}], "agreement": {"margin": 0.1, "all methods": {"on_each_member's_sign": {"agree": 64, "disagree": 0}, "on_each_pair's_order": {"agree": 1314, "disagree": 14, "too_close_to_tell": 688}}, "r²SCAN, half a hole against r²SCAN, whole hole": {"on_each_member's_sign": {"agree": 64, "disagree": 0}, "on_each_pair's_order": {"agree": 1386, "disagree": 4, "too_close_to_tell": 626}, "mean_difference": 0.307, "mean_absolute_difference_as_percent_of_the_mean_size": 0.1, "mean_absolute_difference_in_changes_between_members_as_percent_of_their_mean_size": 48.2}, "LAK, whole hole against r²SCAN, whole hole": {"on_each_member's_sign": {"agree": 64, "disagree": 0}, "on_each_pair's_order": {"agree": 1407, "disagree": 0, "too_close_to_tell": 609}, "mean_difference": -0.0508, "mean_absolute_difference_as_percent_of_the_mean_size": 0.0, "mean_absolute_difference_in_changes_between_members_as_percent_of_their_mean_size": 13.6}}}]}